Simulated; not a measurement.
{"formula": "Pd4PtAu", "space_group": "P4/mmm", "property": "optical response and colour of a metal", "method": {"name": "r²SCAN", "program": "dft", "known_error": "In our tests on 21 metals, its reflectance near 633 nm missed the measured one by 4 percentage points in the median, but by 19 to 28 in copper, TiN and AuAl₂, and in an earlier test by 38 in VN."}, "notes": ["The spectrum is that of independent particles, without local fields or spin–orbit coupling. The free electrons' damping isn't calculated, but taken as 0.1 eV. The transitions between bands are smeared by 0.1 eV, and their lifetimes, which would smooth peaks and dips, are left out.", "A reflectance is a flat surface's at normal incidence, and the colour is that of its mirror reflection in daylight. They and ε are means over polarisations. The film is free-standing and has that mean ε, and the sunlight is AM1.5G. The sphere is far smaller than the wavelength, and a value for a range is a mean over photon energy.", "These are the figures of the magnetic order that is given, and can change much with that order. The plasma energy and colour can be far off if the moments are false.", "The lowest plasmon is taken as the first energy at which ε₁ rises through zero with an ε₂ under 2, or under 5 if that zero is sharp.", "The remaining notes are on the crystal's structure and ground state.", "The magnetic orders were compared without spin–orbit coupling, which is strong on Pt, and can change which is lowest."], "caution": "The crystal's structure or ground state is in some doubt; see the notes after the results.", "structure": {"cell": {"a": 2.788, "c": 11.898}, "sites": [["Pd", "2g", 0, 0, 0.3267], ["Pd", "2h", 0.5, 0.5, 0.1631], ["Pt", "1a", 0, 0, 0], ["Au", "1d", 0.5, 0.5, 0.5]], "relaxed_in": "r²SCAN", "starting_structure": "a calculated one from the Alexandria database"}, "values": {"unscreened_plasma_energy_of_free_electrons_eV": 6.14, "least_unscreened_plasma_energy_over_polarisations_eV": 5.61, "polarisation_of_plasmon_and_onset": "across c", "lowest_plasmon_eV": null, "interband_onset_eV": null, "reflectance_percent": {"450 nm": 64, "550 nm": 69, "633 nm": 72, "650 nm": 72}, "permittivity_at_633_nm": {"ε1": -16, "ε2": 19}, "interband_ε2": {"0.5 eV": 110, "0.75 eV": 61, "1 eV": 43, "1.25 eV": 32, "1.5 eV": 27, "2 eV": 18, "3 eV": 11, "5 eV": 4.7}, "plasmonic_quality_−ε1/ε2_at_633_nm": 0.83, "colour_CIELAB": {"L*": 87, "a*": 1, "b*": 4, "C*": 4}, "sunlight_absorbed_by_an_opaque_piece_percent": 26, "daylight_through_a_10_nm_film_percent": 23, "width_of_hyperbolic_range_eV": 0.0, "absorption_of_a_small_sphere_in_water_um2_per_um3": {"400 to 700 nm": 16, "700 to 1350 nm": 3.0}, "mean_interband_ε2_from_800_to_2500_nm": 49}, "ground_state": {"method": "r²SCAN", "program": "dft", "energy_above_hull_meV_per_atom": 18, "magnetic_order": "ferromagnetic", "kind_of_order_is_decided_in_this_method": false}, "notes_on_the_results": {"notes": ["The free electrons' plasma energy is 6.14 eV (6.4 across c and 5.6 along c). The plasmon is given for light polarised across c, where the crystal conducts best. That polarisation's ε₁ first rises through zero at 7.43 eV, but with an ε₂ of 2.6 that is too damped to count as a plasmon. With such a loss a zero counts only if its width is under a fifth of its energy, and this one's width is 4.26 eV. That polarisation has no plasmon up to 24 eV.", "For light polarised across c, the ε₂ of the transitions between bands is already over 1 at 0.3 eV, the lowest energy that is looked at, so no onset is given.", "The absorption of a small sphere of it in water has no strong, clear peak between 0.5 and 5 eV, but rises to 104 μm² per μm³ by 5 eV. The sphere's plasmon needs ε₁ near −3.5 and a small ε₂.", "From 6.99 eV to 7.43 eV, ε₁ is negative for one polarisation and positive for another. But to count as hyperbolic it has to be larger in size than ε₂ in both, and no such range is 0.05 eV wide. Within that stretch it comes nearest at 7.18 eV, where ε is −0.19 + 2.8i across c and 0.20 + 2.8i along c.", "The remaining notes are on the crystal's structure and ground state.", "The magnetic order is undecided, since the lowest states are too close to rank with confidence. DFT often gives a metal weak moments that the real one lacks, so this one's may not be real."]}, "run_times": {"this_property": ["r²SCAN single point with independent-particle optics (6 atoms, 1,296 k-points, 324-point k-mesh for the optics, 113 bands, k·p interpolation between the k-points, spin-polarised): 3.1 min on 4 vCPUs (AMD EPYC)."]}}